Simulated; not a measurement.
{"formula": "Y(SeO3)F", "space_group": "P2_1/m", "property": "point defect", "of": {"defect": "Cr on Y's site"}, "method": {"name": "r²SCAN supercell at one k-point, searched from several starting structures in PBEsol, corrected for its size, and set against HSE06's band edges", "program": "VASP 6.6.1, with our DFT code for the band edges and the permittivity, and pydefect 0.10.1 for the correction", "known_error": "Twenty-nine levels of Ti to Cu, nearly all in tetrahedral semiconductors, were 0.2 eV from measured ones on average, but both in gaps of over 3.5 eV were 0.8 too high; formation energies were 0.5 eV off for Schottky and Frenkel pairs, nearly all in halides, and a like calculation of neutral oxygen vacancies was 0.8 eV off."}, "notes": ["Charges from +3 to −3 were calculated, in a supercell of 48 atoms whose images lie 9.6 Å apart. There, at one mean-value k-point, away from Γ, VASP relaxed 44 defect structures with PBEsol, and then, with r²SCAN, the best at each charge that the defect held. A relaxation stops, often at its first step in the second functional, once it is predicted to gain under 4 meV more in the first or 8 meV in the second, and that gain is counted. One that runs out of steps may have up to 50 meV left. The size correction (after Kumagai and Oba) uses a static permittivity of 4.9 to 10.1 by axis.", "The remaining notes are on the crystal's structure and ground state.", "A real form can lie above another if it is made at high pressure or temperature. DFT can also misrank two forms, as r²SCAN puts rutile above anatase, and hcp Co above bcc.", "The gap in r²SCAN is typically 20 to 30% too narrow, by our tests."], "caution": "Some of these results are doubtful; see the notes after them.", "values": {"host_band_gap_eV": 5.5, "stable_charges": [2, 1, 0, -1, -2], "transition_levels": [{"charges": "+2/+1", "above_valence_band_eV": 0.4, "below_conduction_band_eV": 5.1}, {"charges": "+1/0", "above_valence_band_eV": 0.56, "below_conduction_band_eV": 4.94}, {"charges": "0/-1", "above_valence_band_eV": 3.84, "below_conduction_band_eV": 1.66}, {"charges": "-1/-2", "above_valence_band_eV": 4.43, "below_conduction_band_eV": 1.07}], "formation_energy_with_fermi_level_at_valence_band_top_eV": {"+3": 1.06, "+2": 0.34, "+1": 0.74, "0": 1.3, "-1": 5.14, "-2": 9.57, "-3": 15.59}, "formation_energy_with_fermi_level_in_mid_gap_eV": 1.3, "growth_for_these_energies": {"favours_the_defect": "most", "chemical_potentials_from_elements_at_0_K_eV": {"Cr": -4.67, "Y": -9.36}, "in_equilibrium_with": ["the phases into which the crystal would decompose, in its place", "solid YF₃ from the Materials Project", "solid Y₃(SeO₃)₄F (structure by analogy)", "solid Cr₂(SeO₃)₃ (structure by analogy)"]}, "unpaired_electrons": {"+2": 1, "+1": 2, "0": 3, "-1": 4, "-2": 5}, "capture_of_a_carrier": {"charge_before": -1, "captures": "hole", "zero_phonon_line_eV": 3.84, "relaxation_energy_eV": 1.4, "mean_phonon_energy_meV": 54, "huang_rhys_factor": 25.7, "classical_barrier_to_nonradiative_capture_eV": 1.07, "emission_peak_if_radiative_eV": 2.45, "emission_width_at_300_K_eV": 0.73}}, "structure": {"cell": {"a": 4.387, "b": 7.013, "c": 6.562, "beta": 95.62}, "sites": [["Y", "2e", 0.0397, 0.25, 0.1326], ["Se", "2e", 0.8175, 0.25, 0.6486], ["O", "2e", 0.0777, 0.25, 0.4796], ["O", "4f", 0.0564, 0.574, 0.1806], ["F", "2e", 0.5392, 0.25, 0.1412]], "relaxed_in": "r²SCAN", "starting_structure": "a calculated one from the Materials Project"}, "ground_state": {"method": "r²SCAN", "program": "our DFT code", "energy_above_hull_meV_per_atom": 11, "magnetic_order": "none"}, "notes_on_the_results": {"notes": ["Aligned by the mean electrostatic potential, HSE06's valence-band top lies 0.60 eV below r²SCAN's, and its conduction-band bottom 0.46 eV above r²SCAN's, whose gap is 4.44 eV with the supercell's settings. Unless it is said below, a deep level stays put while those edges move, so its depth changes by that edge's shift.", "At a charge of +2, with one unpaired electron and 74% of the atoms' spin on one Cr, it has 4 O at 1.59 to 2.14 Å and 2 F at 1.90 to 1.94 Å, where Y had 2 F at 2.19 Å and 5 O at 2.27 to 2.40 Å (of which 1 O is now 3.64 Å away), and lies 0.3 Å off the site, and 2 O atoms have moved 1.3 Å off their sites. At a charge of +1, with two unpaired electrons and 88% of the atoms' spin on one Cr, it has 4 O at 1.82 to 2.06 Å and 2 F at 1.89 to 1.93 Å, where Y had 2 F at 2.19 Å and 5 O at 2.27 to 2.40 Å (of which 1 O is now 3.63 Å away), and 2 O atoms have moved 1.0 to 1.3 Å off their sites. At a charge of 0, with three unpaired electrons and 97% of the atoms' spin on one Cr, it has 2 F at 1.96 Å and 4 O at 1.98 to 2.16 Å, where Y had 2 F at 2.19 Å and 5 O at 2.27 to 2.40 Å (of which 1 O is now 3.29 Å away), and one O atom has moved 0.8 Å away from the defect's site. At a charge of −1, with four unpaired electrons and 97% of the atoms' spin on one Cr, it has 2 F at 2.04 to 2.08 Å and 3 O at 2.11 to 2.25 Å, where Y had 2 F at 2.19 Å and 5 O at 2.27 to 2.40 Å (of which 2 O are now 2.72 Å away). At a charge of −2, with five unpaired electrons and 80% of the atoms' spin on one Cr, it has 2 F at 2.01 Å and 4 O at 2.19 to 2.49 Å, where Y had 2 F at 2.19 Å and 5 O at 2.27 to 2.40 Å (of which 1 O is now 2.62 Å away).", "At a charge of +3 it or the atoms near it can rearrange, but the best such structure that was found misses being stable by 0.73 eV where it comes nearest: it has 4 O at 1.55 to 2.10 Å and 2 F at 1.79 to 1.99 Å, where Y had 2 F at 2.19 Å and 5 O at 2.27 to 2.40 Å (of which 1 O is now 3.17 Å away), and lies 0.5 Å off the site, and 2 O atoms have moved 1.3 to 1.5 Å off their sites.", "These energies put the crystal 11 meV per atom above its competing phases of other formulas, which is within the functional's error, so it is taken as level with them, which narrows the chemical potentials' range or fixes them.", "At a charge of −1 the defect can capture a hole from the valence-band top, which frees 3.84 eV. The atoms then move, by 5.1 amu^½ Å in mass-weighted distance, and give 1.40 eV to phonons, so the emission peaks at 2.45 eV. Of that relaxation, 0.46 eV is the correction for the cell's size, mostly for the ions' polarisation beyond it. The motion and its forces are only those within the cell. By the forces that set off that motion, the phonons' mean energy is 54 meV, and so the Huang–Rhys factor is 26. That makes the band 0.65 eV wide at half its height in the cold, and 0.73 eV at 300 K. The two states' parabolas cross 1.1 eV up, which is the classical barrier to capture without light. Any error in HSE06's gap passes into these energies. Stiff modes rule the phonons' mean energy, so the Huang–Rhys factor is a lower bound. This isn't the light of a transition within Cr's own d or f shells, which wasn't calculated. The hole is taken from its band's edge, though by this method it first traps itself in this crystal, by 0.65 eV, which would lower the zero-phonon line by as much. In our tests in GaN, this method's emission peaks were 0.15 to 0.9 eV too low.", "At a charge of +3 and −3 at least one starting structure didn't settle, or rearranged the whole cell, and is left out. Where Cr has a partly filled d or f shell, its levels are less sure, since r²SCAN misplaces such a shell.", "F₂ and O₂ are taken as no richer than at 1000 K and 1 bar, and all else is at 0 K. With the Fermi level less than 0.71 eV below the conduction-band bottom its energy is below zero, so it would form until it had pushed the Fermi level back.", "The size correction reaches 1.6 eV, so the energy at a charge of +3 and −3 is less sure. The level (+2/+1) lies inside r²SCAN's own valence band, and would leave the gap if it moved with that edge to HSE06's. The level (+1/0) lies inside r²SCAN's own valence band, and would leave the gap if it moved with that edge to HSE06's. By this method, the last hole at a charge of +2 and +1 is bound hardly more deeply, if at all, than one that traps itself in the perfect crystal, which gains 0.65 eV with its self-interaction avoided. So it may belong or pass to the host, and those charges may not be stable. By this method, the last electron at a charge of −2 is bound hardly more deeply, if at all, than one that traps itself in the perfect crystal, which gains 1.41 eV with its self-interaction avoided. So it may belong or pass to the host, and that charge may not be stable. The charge +1 is stable by only 0.08 eV, which is within this method's error, so it may not be stable at all. Only the nearest neighbours are listed, so longer bonds may be left out. HSE06 often makes so wide a gap too narrow, by a few tenths of an eV or, in the widest, by over 2 eV, so levels may lie further from one edge or both than is given, and one just inside the true gap may be missed. The edges' error also passes into the formation energies of charged states, and of those with a shallow or localised carrier.", "The remaining notes are on the crystal's structure and ground state.", "Another structure of this formula, one from the Materials Project in space group P2_1/c, lies 7 meV per atom below the crystal."]}, "run_times": {"this_property": ["Our DFT code, r²SCAN single point (12 atoms, 48 k-points): 6 s on 4 vCPUs (Intel Xeon 6975P-C).", "Our DFT code, HSE06 single point with band energies (12 atoms, 24 k-points, bands at 3 k-points): 42 s on 16 vCPUs (Intel Xeon).", "Our DFT code, r²SCAN single point with band energies (12 atoms, 84 k-points, bands at 4 k-points): 10 s on 4 vCPUs (Intel Xeon 6975P-C).", "Our DFT code, r²SCAN DFPT Γ-point phonons, permittivity and Born charges with their ground state (12 atoms, 48 k-points, further k-points of its own for the field's response): 40 s on 4 vCPUs (AMD EPYC 9R45).", "pydefect, finite-size charge corrections, 49 runs: 2 to 5 s each on 4 vCPUs, summing to 2.1 min.", "Its runs, timed or not, include those on the perfect crystal, and any on an element, but not those behind its hull of competing phases."]}}